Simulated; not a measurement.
{"formula": "Sr2Ag6Sn", "space_group": "P-3m1", "property": "optical response and colour of a metal", "method": {"name": "r²SCAN", "program": "dft", "known_error": "In our tests on 21 metals, its reflectance near 633 nm missed the measured one by 4 percentage points in the median, but by 19 to 28 in copper, TiN and AuAl₂, and in an earlier test by 38 in VN."}, "notes": ["The spectrum is that of independent particles, without local fields or spin–orbit coupling. The free electrons' damping isn't calculated, but taken as 0.1 eV. The transitions between bands are smeared by 0.1 eV, and their lifetimes, which would smooth peaks and dips, are left out.", "A reflectance is a flat surface's at normal incidence, and the colour is that of its mirror reflection in daylight. They and ε are means over polarisations. The film is free-standing and has that mean ε, and the sunlight is AM1.5G. The sphere is far smaller than the wavelength, and a value for a range is a mean over photon energy.", "r²SCAN puts the filled d bands of Ag too high, so any transitions from them begin too low, in a true metal by some tenths of an eV.", "The lowest plasmon is taken as the first energy at which ε₁ rises through zero with an ε₂ under 2, or under 5 if that zero is sharp. The strongest peak of energy loss can lie far higher. Over 8 eV ε₁ often grazes zero, so the plasmon can be many eV wide, and another zero could have counted. Its energy hasn't been tested against measurement."], "values": {"unscreened_plasma_energy_of_free_electrons_eV": 4.02, "least_unscreened_plasma_energy_over_polarisations_eV": 3.83, "polarisation_of_plasmon_and_onset": "along c", "lowest_plasmon_eV": 8.41, "interband_onset_eV": null, "reflectance_percent": {"450 nm": 66, "550 nm": 70, "633 nm": 70, "650 nm": 69}, "permittivity_at_633_nm": {"ε1": -12, "ε2": 16}, "interband_ε2": {"0.5 eV": 65, "0.75 eV": 74, "1 eV": 33, "1.25 eV": 31, "1.5 eV": 24, "2 eV": 15, "3 eV": 5.7, "5 eV": 3.6}, "plasmonic_quality_−ε1/ε2_at_633_nm": 0.75, "colour_CIELAB": {"L*": 87, "a*": -1, "b*": 3, "C*": 4}, "sunlight_absorbed_by_an_opaque_piece_percent": 30, "daylight_through_a_10_nm_film_percent": 31, "width_of_hyperbolic_range_eV": 0.0, "absorption_of_a_small_sphere_in_water_um2_per_um3": {"400 to 700 nm": 26, "700 to 1350 nm": 4.4}, "mean_interband_ε2_from_800_to_2500_nm": 45}, "structure": {"cell": {"a": 6.083, "c": 6.487}, "sites": [["Sr", "2d", "1/3", "2/3", 0.1504], ["Ag", "6i", 0.1784, 0.8216, 0.6602], ["Sn", "1a", 0, 0, 0]], "relaxed_in": "r²SCAN", "starting_structure": "a calculated one from the Alexandria database"}, "ground_state": {"method": "r²SCAN", "program": "dft", "energy_above_hull_meV_per_atom": 66, "magnetic_order": "none"}, "notes_on_the_results": {"notes": ["The free electrons' plasma energy is 4.02 eV (3.8 across c and 4.4 along c). The plasmon is given for light polarised along c, where the crystal conducts best. That polarisation's ε₁ first rises through zero at 0.50 eV, but with an ε₂ of 91 that is too damped to count as a plasmon. The lowest zero that is sharp, or has little loss, is the plasmon at 8.41 eV. By axis, the lowest plasmons are: 7.82 eV across c and none under 8 eV (a zero at 0.50 eV is too damped) along c.", "Up to 8 eV, the mean ε₂ of the transitions between bands has a local peak of 4.0 at 5.5 eV. For light polarised along c, the ε₂ of the transitions between bands is already over 1 at 0.3 eV, the lowest energy that is looked at, so no onset is given. A clear window, in which it stays under 1 just above the plasmon, is looked for only where the plasmon lies under 5 eV.", "At 633 nm, by axis, ε is −11 + 19i across c and −15 + 11i along c. Depending on the polarisation, it reflects 66% across c and 77% along c, a contrast of 11 points.", "Between 0.5 and 5 eV, a small sphere of it in water absorbs with its most prominent peak at 3.64 eV, where its cross-section for each volume is 110 μm² per μm³ and ε is −1.8 + 2.2i for the polarisation that absorbs most. The sphere's plasmon needs ε₁ near −3.5 and a small ε₂.", "From 4.43 eV to 5.66 eV, ε₁ is negative for one polarisation and positive for another, and that is the widest of several such stretches. But to count as hyperbolic it has to be larger in size than ε₂ in both, and no such range is 0.05 eV wide. Within that stretch it comes nearest at 5.36 eV, where ε is −0.77 + 3.5i across c and 1.4 + 4.5i along c."]}, "run_times": {"this_property": ["r²SCAN single point with independent-particle optics (9 atoms, 336 k-points, 145 bands, k·p interpolation between the k-points): 96 s on 4 vCPUs (Intel Xeon)."]}}